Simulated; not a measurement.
{"formula": "SrCa2CoF8", "space_group": "P2/m", "property": "dielectric response", "method": {"name": "r²SCAN+U (U = 2.3 eV on Co) finite displacements for the vibrations and the Born charges, by forces and Berry phases, and HSE06 perturbation theory for the electronic permittivity, at 0 K, in its magnetic order", "program": "dft", "known_error": "In our tests of this method on magnetic insulators in which HSE06 gave a value, most of them with a U, the electronic permittivity was typically 5% from the measured one (12 crystals, whose mean errors reached 10%), and the static one typically 7% (15, many measured at room temperature, whose mean errors reached 21%)."}, "notes": ["Perturbation theory here doesn't take r²SCAN with spin, so the electronic permittivity is HSE06's, on the same structure.", "The indices and the reflectance, at normal incidence, hold well below the gap and above the vibrations, and the polarisability is by Clausius and Mossotti's relation. A single permittivity is a mean over directions, and the single index and the reflectance follow from the mean electronic permittivity. The principal indices are listed lowest first, and the birefringence is their spread.", "Tensors have x along a and y in the plane of a and b, and a Born tensor is that of the atom at its site's listed position, with a row for each direction of the field. An element's sites are numbered in the structure's order.", "The listed frequencies are harmonic, at Γ and transverse, with each degenerate set given once. Stability away from Γ wasn't calculated.", "The remaining notes are on the crystal's structure and ground state.", "In our tests on five chlorides and bromides, the gap in r²SCAN with a U was up to 1.5 eV too narrow. We have tested no fluoride, whose gap may be several eV too narrow.", "r²SCAN+U can choose the wrong magnetic order, or give one to a crystal that really has none."], "structure": {"cell": {"a": 3.9, "b": 7.576, "c": 5.41, "beta": 92.22}, "sites": [["Sr", "1a", 0, 0, 0], ["Ca", "2l", 0.5, 0.2643, 0.5], ["Co", "1b", 0, 0.5, 0], ["F", "2m", 0.4934, 0, 0.7338], ["F", "2n", 0.4688, 0.5, 0.2313], ["F", "4o", 0.0163, 0.2749, 0.7527]], "relaxed_in": "r²SCAN+U (U = 2.3 eV on Co)", "starting_structure": "a calculated one from the Alexandria database"}, "values": {"static_permittivity": 14.7, "electronic_permittivity": 2.22, "ionic_permittivity": 12.5, "refractive_index": 1.49, "principal_refractive_indices": [1.485, 1.491, 1.493], "birefringence": 0.008, "reflectance_below_the_gap": 0.039, "electronic_polarisability_Å3_per_formula_unit": 11.0, "static_permittivity_tensor": [[27.6, 0, -5.67], [0, 7.17, 0], [-5.67, 0, 9.39]], "electronic_permittivity_tensor": [[2.22, 0, 0.01], [0, 2.22, 0], [0.01, 0, 2.22]], "born_charges_e": [{"site": "Sr", "mean": 2.43, "tensor": [[2.45, 0, 0], [0, 2.53, 0], [0.01, 0, 2.3]]}, {"site": "Ca", "mean": 2.37, "tensor": [[2.31, 0, 0.01], [0, 2.36, 0], [-0.01, 0, 2.44]]}, {"site": "Co", "mean": 2.3, "tensor": [[2.33, 0, 0.07], [0, 2.24, 0], [0.1, 0, 2.32]]}, {"site": "F1", "mean": -1.21, "tensor": [[-1.22, 0, -0.01], [0, -1.22, 0], [-0.01, 0, -1.18]]}, {"site": "F2", "mean": -1.17, "tensor": [[-1.23, 0, -0.1], [0, -1.08, 0], [-0.09, 0, -1.21]]}, {"site": "F3", "mean": -1.18, "tensor": [[-1.12, 0.01, 0.03], [0, -1.23, -0.07], [0.02, -0.09, -1.18]]}], "infrared_active_frequencies_cm-1": [40, 111, 130, 147, 163, 199, 200, 227, 235, 255, 268, 276, 296, 309, 323, 348, 350, 386], "permittivity_that_each_adds": [7.12, 0.07, 0.14, 0.21, 0.12, 0.73, 0.01, 1.09, 0.71, 1.39, 0.08, 0.31, 0.24, 0.22, 0.02, 0.01, 0.01, 0.02], "other_optical_frequencies_cm-1": [109, 124, 145, 190, 226, 251, 263, 279, 287, 311, 336, 342, 358, 405, 414], "highest_polar_longitudinal_frequency_cm-1": 464}, "ground_state": {"method": "r²SCAN+U", "program": "dft", "energy_above_hull_meV_per_atom": 53, "magnetic_order": "antiferromagnetic"}, "notes_on_the_results": {"notes": ["Of the 12.5 that the ions add to the mean permittivity, 7.12 comes from the vibration at 40 cm⁻¹ (kinetic energy 60% Co and 36% F), 1.39 from that at 255 cm⁻¹ (59% F and 35% Ca) and 1.09 from that at 227 cm⁻¹ (54% F, 24% Ca and 19% Co). The polar vibrations' mean frequency, weighted by what each adds and taken over inverse squares, is 53 cm⁻¹.", "The lowest optical vibration's kinetic energy is 60% Co and 36% F, and the highest one's 80% F and 20% Ca.", "The structure's symmetry forbids piezoelectricity.", "For comparison, the crystal was relaxed again and calculated wholly in PBEsol, with a U of 3.32 eV on Co. Its volume there is 1.0% smaller. Its gap on the k-mesh is then 4.00 eV. That gives a mean electronic permittivity of 2.46 and no firm static one, with the lowest vibration at 34 cm⁻¹. That relaxation, and any run in PBEsol with phonons or Berry phases, count in this record's times, but not in its values."]}, "run_times": {"this_property": ["r²SCAN+U finite-difference Γ-point phonons with their ground state (24 atoms, 36 k-points, spin-polarised): 15 min on 16 vCPUs (Intel Xeon).", "r²SCAN+U single point with Berry-phase polarisation, 22 runs (24 atoms, 4×4×4 k-mesh, spin-polarised): 13 to 86 s each on 16 vCPUs, summing to 15 min.", "HSE06 single point (24 atoms, 12 k-points, spin-polarised): 1.8 min on 16 vCPUs (AMD EPYC).", "HSE06 DFPT permittivity and Born charges with their ground state (24 atoms, 12 k-points, further k-points of its own for the field's response, spin-polarised): 4.7 min on 32 vCPUs (Intel Xeon).", "PBEsol+U single point, 4 runs (24 atoms, spin-polarised): from 19 s (16 k-points, light settings) to 25 s (36 k-points) on 4 vCPUs (Intel Xeon), summing to 88 s.", "PBEsol+U search for the lowest filling of the orbitals, 2 runs (24 atoms, 12 k-points, spin-polarised, light settings): 22 to 60 s each on 4 vCPUs (Intel Xeon).", "PBEsol+U relaxation, 2 runs (24 atoms, spin-polarised): 20 s (128 k-points, 2 steps) and 27 s (36 k-points, 7 steps) on 16 vCPUs (Intel Xeon).", "PBEsol+U single point with band energies, 2 runs (24 atoms, 128 k-points, spin-polarised): 17 s (bands at 45 k-points) and 42 s (bands at 84 k-points) on 16 vCPUs.", "PBEsol+U DFPT Γ-point phonons, permittivity and Born charges with their ground state (24 atoms, 36 k-points, further k-points of its own for the field's response, spin-polarised): 3.4 min on 16 vCPUs (Intel Xeon).", "Together these used 12 vCPU-hours."]}}